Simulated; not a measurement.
{"material": "amorphous HfAl₂O₅", "defect": "Nb in place of Al", "method": "These results are calculated by density functional theory, in the hybrid HSE06 unless a key names another functional. The film is modelled by 6 periodic cells, with no surface, which were chosen from 8 for a low energy and a wide gap. First the learned potential PET-MAD-S 1.6 quenched them from the melt at about 70 K/ps, with springs to keep hot anions from pairing. r²SCAN then aged each by keeping whichever of over 100 local disturbances lowered it, and r²SCAN+rVV10 relaxed it to zero stress. Plain r²SCAN then relaxed its atoms once more. Each site is a random Al atom of a cell. The film only relaxes about the defect, and isn't melted or annealed with it, so an impurity that was there during growth may be bonded otherwise. Our plane-wave PAW DFT code relaxed each charge at fixed volume and spin, first in r²SCAN (500 eV) from distorted starts and from the neighbouring charges' structures, and then in HSE06 (450 eV) from the best of those, at the k-point (¼, ¼, ¼), with Γ too for the band edges. Spin–orbit coupling and zero-point motion are left out. Charged cells have Kumagai and Oba's correction, and vertical levels that of Gake et al., both in our own code, with the film's dielectric constants from perturbation theory in r²SCAN, at Γ in one to three of its cells.", "known_error": "In our tests, mostly on vacancies, H and main-group guests in oxides and nitrides, a site's thermodynamic level in HSE06 moved by 0.05 eV in VASP at the same structures (root mean square), by 0.2 in a cell four times as large, and by 0.2 with 60% more starts, which moved a mean of six sites by 0.1. Most hardly moved, and a few by 1 eV or more. Those starts moved HSE06's vertical levels by 0.4 eV, and formation energies in both HSE06 and r²SCAN by 0.2, apart from two sites in Si₃N₄. Where we compared them, HSE06's gaps of such cells lay from about 1.5 eV under measured ones (SiO₂ and AlN) to about 1 over (Nb₂O₅), so whether a level near an edge is in a real film's gap isn't settled.", "check_against_measurements": "In HSE06, eleven vertical levels in amorphous oxides were 0.9 eV from measured absorption, photoemission and detrapping energies (root mean square), which misses our bar of 0.6, though an absorption also has the attraction that these leave out. The error in a change was 1.2 eV, against 2.1 for predicting none. HSE06's thermodynamic levels in two silicate glasses failed against redox potentials in melts: under 80% of pairs were in order, and changes were worse than predicting none. A melt compensates each charge and these cells don't, and the errors follow the defect's charge, by about 1 eV for each unit.", "definitions": "A level is the Fermi level at which two relaxed charges are equal in energy, whatever barrier lies between them. A vertical level keeps the atoms of its first charge, and has no attraction between electron and hole. Each method's edges are its own highest filled and lowest empty levels of the same cell with nothing added. They can be tail states, and they and the film's own traps can lie on the miscoordinated atoms that a fast quench leaves. U is the level at which a charge gains an electron less that at which it loses one. It is given only at sites where every carrier is on or beside the defect, and the spin on the Nb changes in both steps with no bond between anions made or broken, so its mean needn't be the difference of the mean levels. A carrier counts as spread if under about half of it lies in a sphere of 15 atoms' volume. So small a cell can't hold a shallow, hydrogen-like state. A state with no unpaired electron is spin-restricted. Each method has its own state of each charge, which is the lowest that it found, except that one with a spread carrier has to be 0.7 eV lower to count, and one with a carrier trapped elsewhere 0.5 eV. Charges that weren't tried can be lower, as the film itself can trap further carriers. A bond is any contact within 0.45 Å of the covalent radii's sum that no third atom bridges at over 80°. Formation energies have the Fermi level at the method's own valence edge, and exchange atoms with bcc Nb and fcc Al. They leave out what the glass itself gained, where undoing the defect shows a gain. If the Nb held all the change, its formal valence would be the charge plus 3. An atom's spin or share is that in its Voronoi cell.", "charges_tried": ["+2", "+1", "0", "−1"], "site": "6 of 6", "place_angstrom": [2.79, 6.66, 9.93], "bonds_of_the_Al_that_was_there_in_r2scan": "O at 1.77, O at 1.81, O at 1.82, O at 1.88, O at 2.10 Å", "the_host_cells_atoms_by_number_of_bonds_in_r2scan": {"Al": {"4": 12, "5": 16}, "Hf": {"5": 1, "6": 6, "7": 6, "8": 1}, "O": {"2": 1, "3": 59, "4": 10}}, "structure_before_relaxing_made_from_the_r2scan_host": {"lattice_angstrom": [[10.791, 0.1, -0.042], [0.098, 10.955, 0.252], [-0.041, 0.252, 10.757]], "positions_angstrom": {"Al1": [6.26, 1.24, 0.0], "Al2": [2.2, 8.17, 2.0], "Al3": [8.25, 2.68, 8.55], "Al4": [1.73, 4.39, 8.65], "Al5": [5.03, 7.85, 1.93], "Al6": [6.22, 3.87, 6.17], "Al7": [8.32, 8.06, 10.44], "Al8": [5.21, 2.36, 2.54], "Al9": [5.79, 10.55, 2.61], "Al10": [7.37, 8.32, 4.0], "Al11": [9.44, 3.88, 0.47], "Al12": [7.8, 1.38, 5.52], "Al13": [8.97, 5.98, 2.09], "Al14": [10.79, 7.15, 8.44], "Al15": [3.87, 10.4, 11.01], "Al16": [1.21, 5.73, 1.28], "Al17": [8.58, 11.52, 2.58], "Al18": [5.78, 8.23, 9.68], "Al19": [8.44, 5.61, 4.8], "Al20": [10.71, 4.69, 6.47], "Al21": [3.26, 4.06, 3.18], "Al22": [4.01, 8.1, 4.74], "Al23": [6.09, 8.08, 6.47], "Al24": [4.8, 5.66, 8.22], "Al25": [1.66, 9.48, 9.8], "Al26": [0.92, 7.46, 5.62], "Al27": [5.47, 5.59, 3.84], "Hf28": [10.23, 8.89, 2.64], "Hf29": [9.37, 9.44, 5.95], "Hf30": [7.17, 10.64, 8.34], "Hf31": [10.33, 0.57, 7.71], "Hf32": [10.05, 2.88, 3.55], "Hf33": [2.32, 0.38, 2.7], "Hf34": [3.43, 1.25, 8.37], "Hf35": [2.83, 5.14, 5.9], "Hf36": [5.97, 4.76, 0.58], "Hf37": [10.67, 1.09, 0.13], "Hf38": [4.91, 0.54, 5.57], "Hf39": [1.71, 1.91, 5.59], "Hf40": [2.41, 3.09, 0.57], "Hf41": [7.77, 5.65, 8.47], "O42": [0.86, 5.72, 5.5], "O43": [2.72, 6.77, 0.94], "O44": [7.21, 1.45, 9.35], "O45": [5.57, 7.2, 4.8], "O46": [9.09, 5.53, 6.43], "O47": [10.81, 8.14, 6.98], "O48": [5.6, 0.9, 3.52], "O49": [2.68, 7.49, 5.71], "O50": [5.9, 4.79, 9.34], "O51": [7.29, 10.73, 6.12], "O52": [8.58, 4.13, 9.64], "O53": [1.34, 9.62, 2.91], "O54": [8.56, 1.6, 7.09], "O55": [5.67, 6.25, 2.12], "O56": [6.11, 2.66, 1.03], "O57": [10.48, 11.08, 5.95], "O58": [9.45, 4.78, 3.56], "O59": [13.15, 9.38, 0.61], "O60": [-0.23, 8.3, 4.61], "O61": [5.24, 0.49, 7.6], "O62": [3.12, 10.33, 9.27], "O63": [6.23, 6.52, 7.42], "O64": [3.43, 2.3, 2.33], "O65": [1.74, 5.21, 10.32], "O66": [4.63, 0.95, 10.21], "O67": [6.18, 8.89, 2.85], "O68": [10.48, 3.11, 5.49], "O69": [4.88, 9.38, 5.66], "O70": [2.99, 0.43, 4.6], "O71": [7.94, 4.74, 1.31], "O72": [0.72, 7.22, 2.28], "O73": [6.04, 8.93, 8.05], "O74": [3.65, 8.19, 3.02], "O75": [0.9, 1.64, 3.52], "O76": [6.84, 4.92, 4.86], "O77": [8.54, 1.55, 3.9], "O78": [2.66, 2.94, 9.29], "O79": [6.27, 2.23, 5.59], "O80": [9.27, 2.2, 1.54], "O81": [0.21, 5.32, 8.19], "O82": [8.55, 9.76, 3.69], "O83": [9.18, 7.19, 9.13], "O84": [7.08, 11.22, 1.61], "O85": [5.12, 3.91, 3.25], "O86": [10.29, 5.37, 1.04], "O87": [3.62, 1.88, 6.47], "O88": [7.38, 3.86, 7.48], "O89": [9.89, 10.69, 1.68], "O90": [5.02, 8.71, 0.38], "O91": [1.57, 3.71, 6.96], "O92": [3.66, 5.63, 4.08], "O93": [1.4, 7.78, 9.37], "O94": [8.26, 6.88, 3.54], "O95": [2.59, 3.49, 4.71], "O96": [9.1, 9.95, 7.92], "O97": [0.3, 10.55, 9.79], "O98": [7.71, 8.2, 5.74], "O99": [4.42, 7.06, 9.39], "O100": [9.05, 7.74, 1.29], "O101": [0.27, 3.23, 10.95], "O102": [1.8, 1.01, 0.75], "O103": [1.81, 4.34, 2.19], "O104": [6.94, 6.92, 10.24], "O105": [2.96, 5.63, 8.12], "O106": [7.37, 9.47, 10.03], "O107": [9.83, 1.94, 9.12], "O108": [1.49, 0.99, 7.46], "O109": [4.17, 10.64, 2.01], "O110": [4.07, 4.28, 0.65], "O111": [4.7, 4.6, 6.67], "Nb112": [2.79, 6.66, 9.93]}}, "gap_in_hse06_ev": 5.51, "gap_in_r2scan_ev": 4.44, "levels": [{"charges": "+2/+1", "above_valence_edge_in_hse06_ev": 3.08, "below_conduction_edge_in_hse06_ev": 2.43, "above_valence_edge_in_r2scan_ev": 2.37}, {"charges": "+1/0", "above_valence_edge_in_hse06_ev": 4.38, "below_conduction_edge_in_hse06_ev": 1.13, "above_valence_edge_in_r2scan_ev": 3.53}, {"charges": "0/−1", "above_valence_edge_in_hse06_ev": 4.94, "below_conduction_edge_in_hse06_ev": 0.56, "above_valence_edge_in_r2scan_ev": 4.11}], "vertical_levels": [{"from_charge": "+2", "to_charge": "+1", "above_valence_edge_in_hse06_ev": 4.39, "below_conduction_edge_in_hse06_ev": 1.12}, {"from_charge": "+1", "to_charge": "+2", "above_valence_edge_in_hse06_ev": 1.83, "below_conduction_edge_in_hse06_ev": 3.68}, {"from_charge": "+1", "to_charge": "0", "above_valence_edge_in_hse06_ev": 5.58, "below_conduction_edge_in_hse06_ev": -0.07, "notes_on_hse06": ["Here it lies within the conduction band."]}, {"from_charge": "0", "to_charge": "+1", "above_valence_edge_in_hse06_ev": 3.07, "below_conduction_edge_in_hse06_ev": 2.44}, {"from_charge": "−1", "to_charge": "0", "above_valence_edge_in_hse06_ev": 3.76, "below_conduction_edge_in_hse06_ev": 1.75}], "u_by_charge_in_hse06_ev": {"+1": 1.3, "0": 0.56}, "states_in_hse06": [{"charge": "+2", "unpaired_electrons": 0, "lowest_of_the_charges_tried_at_fermi_levels": "below 3.08 eV", "formation_energy_in_r2scan_ev": -2.56, "correction_included_in_hse06_ev": 0.93, "bonds_of_the_added_Nb": "O at 1.86, O at 1.89, O at 1.92, O at 1.93, O at 2.17, O at 2.17 Å", "unpaired_electrons_tried_in_either_method": [0], "starts": {"HSE06": 1, "r²SCAN": 7}, "largest_force_ev_per_angstrom": 0.025, "relaxed_positions_of_atoms_that_moved_over_0.15_angstrom": {"Al2": [2.14, 8.28, 2.13], "Al16": [1.08, 5.77, 1.52], "Al24": [4.92, 5.6, 8.11], "O43": [2.62, 6.76, 1.1], "O56": [5.94, 2.75, 0.87], "O65": [1.6, 5.12, 10.26], "O85": [5.13, 4.0, 3.01], "O99": [4.54, 7.08, 9.27], "O110": [3.98, 4.7, 0.24], "Nb112": [3.01, 6.42, 10.15]}}, {"charge": "+1", "unpaired_electrons": 1, "carriers": "on or beside the defect", "lowest_of_the_charges_tried_at_fermi_levels": "above 3.08 eV and below 4.38 eV", "formation_energy_in_r2scan_ev": -0.19, "correction_included_in_hse06_ev": 0.31, "bonds_of_the_added_Nb": "O at 1.91, O at 1.92, O at 2.00, O at 2.14, O at 2.19, O at 2.25 Å", "atoms_with_most_spin": [{"atom": "Nb112", "spin": 0.77}], "unpaired_electrons_tried_in_either_method": [1], "starts": {"HSE06": 1, "r²SCAN": 8}, "largest_force_ev_per_angstrom": 0.016, "relaxed_positions_of_atoms_that_moved_over_0.15_angstrom": {"Al16": [1.1, 5.74, 1.43], "Al24": [4.92, 5.6, 8.09], "O43": [2.64, 6.72, 1.17], "O56": [5.96, 2.72, 0.92], "O85": [5.12, 3.97, 3.11], "O99": [4.56, 7.12, 9.13], "O105": [3.06, 5.51, 8.12], "O110": [4.0, 4.61, 0.34], "Nb112": [3.05, 6.53, 10.12]}}, {"charge": "0", "unpaired_electrons": 2, "carriers": "on or beside the defect", "lowest_of_the_charges_tried_at_fermi_levels": "above 4.38 eV and below 4.94 eV", "formation_energy_in_r2scan_ev": 3.34, "bonds_of_the_added_Nb": "O at 1.97, O at 2.01, O at 2.03, O at 2.21, O at 2.29, O at 2.37 Å", "atoms_with_most_spin": [{"atom": "Nb112", "spin": 1.36}, {"atom": "Hf36", "spin": 0.12, "from_the_added_atom_angstrom": 3.3, "bonds": "O at 2.02, O at 2.02, O at 2.08, O at 2.17, O at 2.18, O at 2.36 Å"}, {"atom": "O99", "spin": 0.1, "from_the_added_atom_angstrom": 2.0, "bonds": "Al at 1.79, Al at 1.84, Nb at 2.01 Å"}], "other_minima": [{"uncorrected_energy_over_this_in_hse06_ev": 0.06, "unpaired_electrons": 0}], "unpaired_electrons_tried_in_either_method": [0, 2], "starts": {"HSE06": 2, "r²SCAN": 12}, "largest_force_ev_per_angstrom": 0.016, "relaxed_positions_of_atoms_that_moved_over_0.15_angstrom": {"Al24": [4.9, 5.69, 8.08], "O43": [2.73, 6.68, 1.28], "O56": [5.98, 2.7, 0.96], "O63": [6.37, 6.49, 7.3], "O73": [6.23, 8.95, 7.97], "O90": [4.93, 8.58, 0.32], "O99": [4.52, 7.27, 8.93], "O105": [3.05, 5.49, 8.11], "O110": [3.98, 4.44, 0.51], "Nb112": [3.18, 6.46, 10.19]}}, {"charge": "−1", "unpaired_electrons": 1, "carriers": "on or beside the defect", "lowest_of_the_charges_tried_at_fermi_levels": "above 4.94 eV", "formation_energy_in_r2scan_ev": 7.46, "correction_included_in_hse06_ev": -0.03, "bonds_of_the_added_Nb": "O at 1.99, O at 2.02, O at 2.09, O at 2.20, O at 2.34, O at 2.59 Å", "atoms_with_most_spin": [{"atom": "Nb112", "spin": 0.89}], "other_minima": [{"uncorrected_energy_over_this_in_hse06_ev": 0.03, "unpaired_electrons": 3, "carriers": "some trapped elsewhere in the film"}], "unpaired_electrons_tried_in_either_method": [1, 3], "starts": {"HSE06": 2, "r²SCAN": 13}, "largest_force_ev_per_angstrom": 0.025, "relaxed_positions_of_atoms_that_moved_over_0.15_angstrom": {"Al24": [4.94, 5.69, 8.06], "Hf36": [5.91, 4.92, 0.49], "O43": [2.77, 6.67, 1.3], "O55": [5.75, 6.22, 2.25], "O63": [6.42, 6.49, 7.3], "O73": [6.26, 8.95, 7.95], "O99": [4.52, 7.3, 8.86], "O105": [3.09, 5.46, 8.12], "O111": [4.8, 4.64, 6.53], "Nb112": [3.34, 6.42, 10.24]}}]}